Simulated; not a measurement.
{"material": "amorphous SiO₂/largely crystalline HfO₂ with an oxide layer of 75% Zr and 25% Pr", "family": "dipole layers between amorphous silica and largely crystalline hafnia", "design": {"dopant": "Pr", "codopant": "Zr", "share": 75}, "added_cations_1e14_per_cm2": {"Pr": 1.81, "Zr": 5.44}, "method": "Learned potentials made this structure. NEP89 quenched the two films, and PET-MAD relaxed them, and then, with every mass set to 25 u, melted the middle of the stack at 5000 K, held it at 3200 K for 4.5 ps, cooled it to 1400 K in 9 ps and then to 100 K, and relaxed it. r²SCAN in our DFT code at 500 eV (PAW, Γ point, dipole correction) then relaxed it for up to 12 steps, towards 0.12 eV/Å. Atoms tagged 0 stayed where the potentials put them, and those tagged 2 moved as one body. The undoped stacks' and crystalline oxides' values were calculated beforehand in our DFT code, with the same PAW files. A threshold shift is the vacuum step of a blank, which is the same stack with a layer of HfO₂, less this stack's. The learned potential is poor for open 4f shells, so it melted La in place of Pr, and only the DFT relaxation tells the two apart. There Pr is trivalent, with its 4f electrons held in the core, so their levels are left out of the gap.", "check_against_measurements": "This method missed its check: for six elements, differences between mean shifts were 0.32 V off, where 0.25 was allowed and predicting no change gives 0.44. That supports a large change's direction, and not its size. The other quantities are unchecked. No measured shift was compared for Pr. No measured shift was compared for Zr.", "limits": "There is no silicon channel, gate metal or fixed charge, and the layer was put at the interface by hand. The potentials have no explicit long-range electrostatics. PET-MAD's energies favour large dipoles more than r²SCAN's do, so it probably exaggerates differences between layers. The slab's free faces can set its gap. The melt's height is fixed by an assumed volume for each oxide, which the added thickness mostly repeats.", "note": "This is one small glass. Its step scatters from glass to glass by 0.6 to 1.2 V, depending on the layer, so only the mean of many is a prediction. A state's shares are as our DFT code divides it among the atoms, and another division would give other shares.", "caution": "Some of these results are doubtful; see the notes after them.", "zero_of_the_shifts": "The blank only adds HfO₂ to HfO₂, which should shift nothing, yet its vacuum step lies 0.26 ± 0.05 V from that of the stack with no layer, for an unknown cause. So the zero of these shifts is unsure by about that much, and those from the blank were mostly more negative than the measured ones.", "threshold_shift_of_all_cells_V": {"mean": -0.261, "standard_error": 0.068, "cells": 128, "mean_from_the_stack_with_no_layer": 0.004}, "r2SCAN": {"vacuum_step_hafnia_less_silica_eV": -1.576, "slab_gap_eV": 4.319, "highest_filled_state_shares": {"Si": 0.03, "O": 0.95, "Hf": 0.0, "Zr": 0.0, "Pr": 0.01}, "lowest_empty_state_shares": {"Si": 0.0, "O": 0.41, "Hf": 0.46, "Zr": 0.13, "Pr": 0.0}, "threshold_shift_V": -0.399, "largest_force_left_eV_per_angstrom": 0.111, "dopants": {"Pr": {"effective_coordination_number": 5.31, "oxygen_bond_angstrom": 2.4, "share_of_its_oxygens_on_Si": 0.64, "share_of_its_oxygens_on_Hf": 0.18}, "Zr": {"effective_coordination_number": 5.77, "oxygen_bond_angstrom": 2.108, "share_of_its_oxygens_on_Si": 0.31, "share_of_its_oxygens_on_Hf": 0.66}}, "Si_O_Si_bridges": 41, "oxygens_on_one_Si": 14, "O_O_bonds": 0}, "structure_from_the_learned_potentials": {"cell_angstrom": [10.5, 10.5, 29.0], "elements": "Si Si O O O Si O Si Si O O Si O O Si O O O O O O Si O O Si Si Si Si O O O Si O O O O Si O Si O O O O O Si O O O Si O O Si O Si O O Si O O O Si O Si O O O O O Si O Si O O O O Hf O Hf O Hf O O Hf O Hf Hf O O Hf O O O Hf O Hf O Hf O O O Hf O Hf O Hf Hf O Hf O O O O O O O O O O O O Hf O O O O Hf Hf O O Hf O O O Hf Hf Hf O Hf O O Hf O O O O Zr Zr Pr O O O O O O O O Zr Pr O O O O Zr O Zr Zr O", "tags": "01101100010001111011011010111101100111011111110010010011101000001100010021211111222212222112121221111122111221211121212122121212122221222111221111111111111111111111111", "positions_angstrom": [[5.265, 9.789, 6.164], [7.564, 5.778, 9.27], [3.439, 6.631, 14.532], [4.364, 3.748, 6.568], [8.564, 5.099, 10.353], [2.843, 5.097, 14.546], [2.082, 4.79, 7.219], [4.171, 7.804, 8.177], [0.012, 1.104, 6.89], [3.384, 9.258, 11.861], [4.382, 6.175, 7.896], [0.307, 8.926, 5.899], [2.952, 1.602, 7.374], [0.002, 1.789, 13.813], [9.862, 9.385, 10.818], [8.257, 1.79, 12.351], [4.931, 1.549, 14.288], [5.263, 8.869, 7.541], [10.049, 2.953, 10.842], [9.358, 9.017, 12.282], [6.665, 4.502, 8.689], [3.829, 7.8, 11.242], [1.81, 2.935, 9.094], [0.81, 10.486, 6.002], [1.194, 0.762, 14.061], [8.231, 9.89, 6.136], [1.553, 6.013, 12.197], [6.693, 7.714, 11.663], [3.93, 3.976, 14.875], [0.568, 9.744, 14.347], [0.596, 0.721, 8.389], [8.876, 1.855, 10.801], [2.213, 4.818, 13.072], [3.448, 6.298, 5.528], [4.139, 8.991, 5.238], [9.368, 0.378, 10.455], [2.221, 10.291, 11.31], [7.774, 2.235, 9.674], [2.056, 1.378, 8.707], [2.698, 6.689, 11.267], [9.372, 8.312, 9.709], [10.448, 7.162, 18.114], [6.85, 6.904, 10.233], [7.482, 7.212, 13.044], [10.041, 4.479, 10.286], [1.991, 0.72, 12.609], [1.498, 8.148, 5.108], [10.365, 4.466, 8.695], [8.994, 2.369, 13.798], [6.758, 9.815, 5.477], [2.825, 8.132, 7.318], [6.352, 3.082, 9.546], [8.307, 6.558, 7.988], [2.994, 7.885, 5.711], [4.163, 8.123, 9.72], [2.738, 0.622, 9.992], [5.244, 3.044, 14.93], [8.932, 0.849, 6.527], [1.016, 7.168, 13.193], [9.318, 9.075, 5.21], [3.603, 5.219, 6.788], [0.397, 2.699, 6.78], [4.455, 2.186, 7.175], [5.073, 0.924, 6.338], [5.749, 2.888, 11.023], [0.501, 5.4, 11.162], [5.297, 2.321, 8.574], [10.45, 8.149, 7.317], [1.056, 3.74, 7.889], [5.107, 7.31, 12.11], [9.045, 8.014, 8.147], [8.076, 9.159, 7.569], [1.998, 5.655, 23.832], [3.484, 9.927, 17.994], [8.993, 5.655, 23.829], [7.526, 0.226, 16.283], [3.835, 7.414, 18.192], [3.766, 5.966, 19.748], [9.022, 1.902, 20.001], [7.356, 0.813, 19.771], [8.986, 2.846, 23.888], [1.992, 0.404, 23.838], [0.244, 1.696, 23.466], [0.248, 0.443, 21.883], [0.146, 5.926, 16.471], [9.0, 9.534, 22.369], [8.998, 0.406, 23.84], [0.244, 3.169, 22.08], [3.745, 6.945, 23.465], [7.097, 4.42, 18.332], [5.499, 7.086, 20.029], [5.495, 8.095, 23.892], [7.204, 5.938, 19.742], [5.491, 0.404, 23.825], [1.961, 8.478, 18.38], [7.253, 0.438, 21.882], [1.996, 4.282, 22.361], [9.038, 4.546, 20.076], [0.462, 4.689, 18.194], [9.042, 4.608, 16.488], [5.386, 3.336, 18.398], [5.346, 9.784, 20.13], [8.991, 4.28, 22.363], [7.231, 5.691, 21.882], [0.164, 5.952, 19.824], [3.657, 0.623, 19.716], [9.06, 3.957, 13.714], [5.488, 4.284, 22.365], [1.998, 2.847, 23.889], [8.943, 7.097, 20.067], [1.995, 8.097, 23.89], [1.93, 7.058, 19.834], [2.086, 9.77, 20.188], [5.522, 1.811, 19.694], [7.25, 8.415, 22.08], [1.999, 1.84, 20.094], [5.491, 5.653, 23.843], [7.276, 9.902, 18.352], [3.733, 0.436, 21.877], [0.286, 2.156, 18.198], [5.496, 9.526, 22.361], [5.488, 2.845, 23.889], [1.987, 4.542, 20.249], [3.746, 8.411, 22.072], [3.56, 9.456, 14.952], [3.74, 1.695, 23.458], [1.984, 3.262, 18.645], [3.742, 3.159, 22.064], [5.42, 4.56, 20.217], [7.245, 6.944, 23.466], [0.248, 8.415, 22.07], [0.25, 5.692, 21.878], [7.238, 3.165, 22.07], [0.24, 0.718, 19.759], [0.248, 6.948, 23.46], [1.997, 9.533, 22.363], [3.75, 5.688, 21.881], [5.516, 8.544, 18.521], [5.632, 9.917, 16.491], [9.436, 6.814, 15.068], [7.241, 1.698, 23.461], [9.0, 8.095, 23.892], [3.479, 1.937, 18.022], [7.2, 7.393, 18.225], [6.514, 6.367, 15.657], [7.91, 5.26, 14.832], [2.045, 8.228, 14.624], [5.947, 0.939, 12.221], [1.545, 7.742, 16.427], [0.986, 9.393, 10.832], [3.709, 4.514, 18.278], [5.369, 2.497, 16.481], [0.297, 9.746, 18.37], [6.58, 9.322, 11.524], [8.997, 9.855, 20.216], [2.172, 1.181, 15.283], [3.92, 0.652, 16.163], [5.537, 7.981, 14.647], [8.203, 1.657, 15.014], [1.659, 5.004, 15.646], [6.495, 3.834, 14.376], [8.902, 9.302, 16.408], [9.034, 8.651, 14.185], [7.338, 9.666, 14.409], [9.012, 3.343, 18.299], [8.956, 8.597, 18.519], [7.681, 1.829, 17.847]]}, "structure_after_r2SCAN": {"cell_angstrom": [10.5, 10.5, 29.0], "elements": "Si Si O O O Si O Si Si O O Si O O Si O O O O O O Si O O Si Si Si Si O O O Si O O O O Si O Si O O O O O Si O O O Si O O Si O Si O O Si O O O Si O Si O O O O O Si O Si O O O O Hf O Hf O Hf O O Hf O Hf Hf O O Hf O O O Hf O Hf O Hf O O O Hf O Hf O Hf Hf O Hf O O O O O O O O O O O O Hf O O O O Hf Hf O O Hf O O O Hf Hf Hf O Hf O O Hf O O O O Zr Zr Pr O O O O O O O O Zr Pr O O O O Zr O Zr Zr O", "tags": "01101100010001111011011010111101100111011111110010010011101000001100010021211111222212222112121221111122111221211121212122121212122221222111221111111111111111111111111", "positions_angstrom": [[5.265, 9.789, 6.164], [7.539, 5.779, 9.245], [3.213, 6.735, 14.529], [4.364, 3.748, 6.568], [8.529, 5.111, 10.342], [2.663, 5.186, 14.545], [2.082, 4.79, 7.219], [4.171, 7.804, 8.177], [0.012, 1.104, 6.89], [3.207, 9.221, 11.872], [4.382, 6.175, 7.896], [0.307, 8.926, 5.899], [2.952, 1.602, 7.374], [-0.226, 1.914, 13.727], [9.771, 9.388, 10.753], [8.162, 1.75, 12.176], [4.612, 1.668, 14.085], [5.263, 8.869, 7.541], [9.992, 2.892, 10.761], [9.19, 9.112, 12.202], [6.665, 4.502, 8.689], [3.686, 7.805, 11.182], [1.815, 2.934, 9.092], [0.81, 10.486, 6.002], [0.912, 0.829, 13.949], [8.231, 9.89, 6.136], [1.501, 5.985, 12.107], [6.524, 7.74, 11.551], [3.726, 4.075, 15.008], [0.271, 9.832, 14.256], [0.596, 0.721, 8.389], [8.809, 1.815, 10.648], [2.207, 4.85, 13.024], [3.448, 6.298, 5.528], [4.139, 8.991, 5.238], [9.28, 0.343, 10.279], [2.098, 10.291, 11.275], [7.765, 2.246, 9.508], [2.056, 1.378, 8.707], [2.598, 6.659, 11.119], [9.322, 8.244, 9.716], [9.983, 7.309, 17.826], [6.748, 6.88, 10.177], [7.297, 7.282, 12.954], [9.978, 4.433, 10.259], [1.741, 0.734, 12.526], [1.498, 8.148, 5.108], [10.365, 4.466, 8.695], [8.764, 2.464, 13.602], [6.758, 9.815, 5.477], [2.825, 8.132, 7.318], [6.348, 3.09, 9.52], [8.307, 6.558, 7.988], [2.994, 7.885, 5.711], [4.099, 8.19, 9.7], [2.706, 0.608, 9.999], [5.011, 3.114, 14.78], [8.932, 0.849, 6.527], [0.91, 7.163, 13.034], [9.318, 9.075, 5.21], [3.603, 5.219, 6.788], [0.397, 2.699, 6.78], [4.455, 2.186, 7.175], [5.073, 0.924, 6.338], [5.793, 2.901, 11.006], [0.449, 5.3, 11.151], [5.297, 2.321, 8.574], [10.45, 8.149, 7.317], [1.056, 3.74, 7.889], [4.96, 7.308, 12.051], [9.045, 8.014, 8.147], [8.076, 9.159, 7.569], [1.584, 5.867, 23.546], [3.107, 10.132, 17.749], [8.58, 5.867, 23.542], [7.123, 0.404, 16.061], [3.441, 7.622, 17.951], [3.356, 6.171, 19.469], [8.658, 2.132, 19.769], [7.018, 1.031, 19.502], [8.573, 3.057, 23.602], [1.579, 0.616, 23.552], [-0.169, 1.908, 23.18], [-0.165, 0.655, 21.596], [-0.185, 6.058, 16.229], [8.586, 9.746, 22.082], [8.585, 0.618, 23.554], [-0.17, 3.381, 21.794], [3.332, 7.156, 23.178], [6.706, 4.545, 18.053], [5.107, 7.261, 19.768], [5.081, 8.306, 23.605], [6.807, 6.108, 19.45], [5.077, 0.616, 23.538], [1.576, 8.686, 18.126], [6.84, 0.649, 21.596], [1.583, 4.494, 22.075], [8.621, 4.762, 19.791], [0.05, 4.854, 17.952], [8.704, 4.75, 16.194], [4.949, 3.535, 18.128], [4.921, 9.976, 19.878], [8.577, 4.492, 22.076], [6.818, 5.903, 21.596], [-0.255, 6.148, 19.548], [3.28, 0.837, 19.453], [8.779, 4.042, 13.453], [5.075, 4.496, 22.079], [1.584, 3.058, 23.603], [8.53, 7.308, 19.826], [1.582, 8.309, 23.604], [1.505, 7.261, 19.547], [1.685, 9.988, 19.908], [5.172, 2.0, 19.391], [6.836, 8.627, 21.793], [1.616, 2.049, 19.805], [5.077, 5.864, 23.557], [6.871, 10.079, 18.122], [3.32, 0.647, 21.591], [-0.083, 2.329, 17.911], [5.082, 9.738, 22.075], [5.074, 3.057, 23.603], [1.583, 4.745, 19.963], [3.333, 8.623, 21.785], [3.25, 9.57, 14.747], [3.327, 1.907, 23.172], [1.592, 3.457, 18.352], [3.329, 3.371, 21.777], [5.009, 4.745, 19.923], [6.831, 7.156, 23.18], [-0.165, 8.627, 21.783], [-0.164, 5.904, 21.591], [6.824, 3.377, 21.784], [-0.145, 0.922, 19.468], [-0.165, 7.16, 23.174], [1.583, 9.744, 22.077], [3.336, 5.9, 21.594], [5.132, 8.731, 18.284], [5.282, 9.925, 16.266], [9.169, 6.966, 14.831], [6.827, 1.91, 23.174], [8.587, 8.306, 23.606], [3.146, 2.167, 17.759], [6.802, 7.562, 17.961], [6.23, 6.423, 15.437], [7.6, 5.419, 14.495], [1.771, 8.32, 14.446], [5.913, 0.937, 12.231], [1.197, 7.847, 16.232], [0.889, 9.378, 10.774], [3.303, 4.736, 18.0], [5.213, 2.445, 16.292], [-0.107, 9.915, 18.102], [6.4, 9.325, 11.369], [8.608, 10.07, 19.942], [1.866, 1.284, 15.172], [3.615, 0.764, 15.949], [5.236, 8.093, 14.478], [7.882, 1.765, 14.76], [1.385, 5.09, 15.535], [6.21, 3.921, 14.151], [8.486, 9.468, 16.165], [8.697, 8.804, 14.066], [6.945, 9.85, 14.142], [8.644, 3.541, 17.994], [8.55, 8.768, 18.275], [7.481, 1.917, 17.558]]}, "notes_on_the_results": {"known_limit": "Where our DFT code holds a lanthanide's 4f shell in the core, it uses pslibrary's PAW files with an added f projector. That projector was set by agreement with VASP, so a repeat in VASP isn't wholly independent. "}, "run_times": ["melt and quench of 2 cells with the learned potential PET-MAD, 64 runs (167 atoms): 2,138 to 7,939 s each on 4 vCPUs (AMD EPYC, Intel Xeon).", "r²SCAN relaxation in our DFT code, 128 runs (167 atoms): 136 to 1,283 s each on 16 vCPUs (AMD EPYC, Intel Xeon).", "HSE06 single point in our DFT code, 4 runs (167 atoms): 531 to 1,352 s each on 16 vCPUs (AMD EPYC, Intel Xeon)."]}